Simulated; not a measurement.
{"formula": "TlBiS2", "space_group": "R-3m", "property": "band gap under pressure", "method": {"name": "r²SCAN+rVV10, from cells of slightly less and more volume with the shape and atoms relaxed, at 0 K", "program": "dft", "known_error": "In our tests of r²SCAN on nine mostly stiff crystals without moments, the gap's dE/d ln V was on average 1.0 eV from the measured one and its dE/dP 7 meV per GPa, though a soft crystal's error per GPa can be many times that."}, "notes": ["The remaining notes are on the crystal's structure and ground state.", "The ground state's two gaps alone don't show whether spin–orbit coupling has inverted the bands.", "Without spin–orbit coupling, the gap in r²SCAN+rVV10 of a compound of Pb, Bi or Po can be far wider than the real one, as it is in PbTe and Bi₂Te₃.", "With spin–orbit coupling a gap in r²SCAN+rVV10 is usually too narrow, unless the bands are inverted, so it needn't be nearer the real one than the gap without."], "caution": "Some of these results are doubtful; see the notes after them.", "structure": {"cell": {"a": 4.095, "c": 22.098}, "sites": [["Tl", "3a", 0, 0, 0], ["Bi", "3b", 0, 0, 0.5], ["S", "6c", 0, 0, 0.2376]], "relaxed_in": "r²SCAN+rVV10", "starting_structure": "a measured one from the Crystallography Open Database"}, "values": {"gap_slope_with_pressure_meV_per_GPa": -78.3, "gap_slope_with_log_volume_eV": 3.83, "least_direct_gap_slope_with_log_volume_eV": 3.83, "hydrostatic_bulk_modulus_GPa": 48.9}, "measured": ["The measured bulk modulus is 37.6 GPa (quoted by Raeisdanaei et al., arXiv:2612.07942, 2026).", "Crystals usually soften as they warm, so a modulus that is measured at room temperature tends to lie below the true one at 0 K.", "Measured: bulk modulus 37.65 GPa (powder, equation of state under pressure)."], "ground_state": {"method": "r²SCAN+rVV10", "program": "dft", "energy_above_hull_meV_per_atom": 0, "band_gap_eV": 0.6, "band_gap_with_spin_orbit_eV": 0.08, "magnetic_order": "none"}, "notes_on_the_results": {"notes": ["With 2% less and more volume (steps of 0.02 in ln V), and the shape and atoms relaxed, the pressure changes by +1.02 and −0.93 GPa, which is a bulk modulus of 48.9 GPa. Each 1% of volume changes a by 0.30% and c by 0.40%.", "The r²SCAN+rVV10 gap changes by −80 meV when squeezed and by +73 meV when stretched, so dE/d ln V is 3.83 eV and dE/dP is −78.3 meV per GPa.", "The gap stays direct, so the least direct gap has nearly the same slope.", "Spin–orbit coupling more than halves the gap in r²SCAN+rVV10, so these values, which leave it out, may be far off."]}, "run_times": {"this_property": ["r²SCAN+rVV10 relaxation in a fixed cell, 5 runs (4 atoms, 392 k-points): from 7 s (1 step) to 11 s (3 steps) on 4 vCPUs (AMD EPYC), summing to 43 s.", "r²SCAN+rVV10 single point with band energies, 3 runs (4 atoms, bands at 39 k-points): from 6 s (256 k-points) to 6 s (242 k-points) on 4 vCPUs (AMD EPYC), summing to 18 s.", "Together these used 4.1 vCPU-minutes."]}}